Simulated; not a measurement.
{"material": "amorphous La₂O₃", "defect": "interstitial Co", "method": "These results are calculated by density functional theory, in the hybrid HSE06 unless a key names another functional. The film is modelled by 6 periodic cells, with no surface, which were chosen from 9 for a low energy and a wide gap. First the learned potential PET-MAD-S 1.6 quenched them from the melt at about 400 K/ps, with springs to keep hot anions from pairing. r²SCAN then aged each by keeping whichever of over 100 local disturbances lowered it, and r²SCAN+rVV10 relaxed it to zero stress. Plain r²SCAN then relaxed its atoms once more. Each site is a random hollow of a cell. The film only relaxes about the defect, and isn't melted or annealed with it, so an impurity that was there during growth may be bonded otherwise. The search can move the defect by a bond or more, and to another place at each charge. Our plane-wave PAW DFT code relaxed each charge at fixed volume and spin, first in r²SCAN (500 eV) from distorted starts and from the neighbouring charges' structures, and then in HSE06 (450 eV) from the best of those, and at some sites also from the bond that two holes make in the cell with nothing added, at Γ. Spin–orbit coupling and zero-point motion are left out. Charged cells have Kumagai and Oba's correction, and vertical levels that of Gake et al., both in our own code, with the film's dielectric constants from perturbation theory in r²SCAN, at Γ in one to three of its cells. A carrier that is trapped away from the defect gets a point charge of its own, even in a neutral cell. Where such a neutral has one pair and no spin, the defect's point charge is shifted by the dipole of the ions' moves. With a distant carrier the correction is rough, and can be off by more than the error stated below.", "known_error": "In our tests, mostly on vacancies, H and main-group guests in oxides and nitrides, a site's thermodynamic level in HSE06 moved by 0.05 eV in VASP at the same structures (root mean square), by 0.2 in a cell four times as large, and by 0.2 with 60% more starts, which moved a mean of six sites by 0.1. Most hardly moved, and a few by 1 eV or more. Those starts moved HSE06's vertical levels by 0.4 eV, and formation energies in both HSE06 and r²SCAN by 0.2, apart from two sites in Si₃N₄. Where we compared them, HSE06's gaps of such cells lay from about 1.5 eV under measured ones (SiO₂ and AlN) to about 1 over (Nb₂O₅), so whether a level near an edge is in a real film's gap isn't settled.", "check_against_measurements": "In HSE06, eleven vertical levels in amorphous oxides were 0.9 eV from measured absorption, photoemission and detrapping energies (root mean square), which misses our bar of 0.6, though an absorption also has the attraction that these leave out. The error in a change was 1.2 eV, against 2.1 for predicting none. HSE06's thermodynamic levels in two silicate glasses failed against redox potentials in melts: under 80% of pairs were in order, and changes were worse than predicting none. A melt compensates each charge and these cells don't, and the errors follow the defect's charge, by about 1 eV for each unit.", "definitions": "A level is the Fermi level at which two relaxed charges are equal in energy, whatever barrier lies between them. A vertical level keeps the atoms of its first charge, and has no attraction between electron and hole. Each method's edges are its own highest filled and lowest empty levels of the same cell with nothing added. They can be tail states, and they and the film's own traps can lie on the miscoordinated atoms that a fast quench leaves. U is the level at which a charge gains an electron less that at which it loses one. It is given only at sites where every carrier is on or beside the defect, and the spin on the Co changes in both steps with no bond between anions made or broken, so its mean needn't be the difference of the mean levels. A carrier counts as spread if under about half of it lies in a sphere of 15 atoms' volume. So small a cell can't hold a shallow, hydrogen-like state. A state with no unpaired electron is spin-restricted. Each method has its own state of each charge, which is the lowest that it found before any correction, except that one with a spread carrier has to be 0.7 eV lower to count, and one with a carrier trapped elsewhere 0.5 eV. Charges that weren't tried can be lower, as the film itself can trap further carriers. A bond is any contact within 0.45 Å of the covalent radii's sum that no third atom bridges at over 80°. But two cations, or two anions, that have two N or O neighbours in common count as bonded only if they share a filled orbital near the gap. Formation energies have the Fermi level at the method's own valence edge, and exchange atoms with fcc Co. They leave out what the glass itself gained, where undoing the defect shows a gain. If the Co held all the change, its formal valence would be the charge.", "charges_tried": ["+4", "+3", "+2", "+1", "0"], "sites": 5, "further_sites_left_out_as_their_cells_began_to_crystallise_in_the_search": ["site 5 of 6"], "levels": [{"charges": "+4/+3", "above_valence_edge_in_hse06_ev": {"mean": 0.5, "standard_deviation": 0.25, "sites": 5}, "below_conduction_edge_in_hse06_ev": {"mean": 4.27, "standard_deviation": 0.26, "sites": 5}, "above_valence_edge_by_site_in_hse06_ev": [0.52, 0.32, 0.81, 0.63, 0.2], "above_valence_edge_where_all_carriers_are_on_or_beside_the_defect_in_hse06_ev": {"mean": 0.42, "standard_deviation": 0.2, "sites": 4}, "above_valence_edge_in_r2scan_ev": {"mean": 0.21, "standard_deviation": 0.22, "sites": 5}, "notes_on_hse06": ["At 1 of the 5 sites a carrier lies mainly on the film's atoms beyond the defect's first neighbours at charge +4, in a trap that the film has anyway or that the defect made."]}, {"charges": "+3/+2", "above_valence_edge_in_hse06_ev": {"mean": 1.44, "standard_deviation": 0.16, "sites": 5}, "below_conduction_edge_in_hse06_ev": {"mean": 3.33, "standard_deviation": 0.14, "sites": 5}, "above_valence_edge_by_site_in_hse06_ev": [1.57, 1.41, 1.17, 1.56, 1.5], "above_valence_edge_in_r2scan_ev": {"mean": 1.03, "standard_deviation": 0.21, "sites": 5}}, {"charges": "+2/+1", "above_valence_edge_in_hse06_ev": {"mean": 3.21, "standard_deviation": 0.32, "sites": 5}, "below_conduction_edge_in_hse06_ev": {"mean": 1.56, "standard_deviation": 0.33, "sites": 5}, "above_valence_edge_by_site_in_hse06_ev": [3.46, 3.1, 2.78, 3.13, 3.6], "above_valence_edge_in_r2scan_ev": {"mean": 2.28, "standard_deviation": 0.23, "sites": 5}}, {"charges": "+1/0", "above_valence_edge_in_hse06_ev": {"mean": 3.98, "standard_deviation": 0.15, "sites": 5}, "below_conduction_edge_in_hse06_ev": {"mean": 0.79, "standard_deviation": 0.21, "sites": 5}, "above_valence_edge_by_site_in_hse06_ev": [4.06, 3.73, 4.13, 4.03, 3.96], "above_valence_edge_in_r2scan_ev": {"mean": 2.97, "standard_deviation": 0.19, "sites": 5}}], "vertical_levels": [{"from_charge": "+4", "to_charge": "+3", "above_valence_edge_in_hse06_ev": {"mean": 1.64, "standard_deviation": 0.24, "sites": 4}, "below_conduction_edge_in_hse06_ev": {"mean": 3.15, "standard_deviation": 0.26, "sites": 4}, "above_valence_edge_by_site_in_hse06_ev": [1.63, 1.41, null, 1.98, 1.55], "notes_on_hse06": ["At 1 of the 5 sites there is no value, as a carrier lay away from the defect, the orbital nearest the gap wasn't the defect's, the changed state wasn't found on it, or a calculation failed. Any mean leaves such sites out."]}, {"from_charge": "+3", "to_charge": "+4", "above_valence_edge_in_hse06_ev": {"mean": -0.46, "sites": 1}, "below_conduction_edge_in_hse06_ev": {"mean": 5.27, "sites": 1}, "above_valence_edge_by_site_in_hse06_ev": [null, null, null, -0.46, null], "notes_on_hse06": ["At 4 of the 5 sites there is no value, as a carrier lay away from the defect, the orbital nearest the gap wasn't the defect's, the changed state wasn't found on it, or a calculation failed. Any mean leaves such sites out.", "At 1 of the 5 sites it lies within the valence band."]}, {"from_charge": "+3", "to_charge": "+2", "above_valence_edge_in_hse06_ev": {"mean": 2.62, "standard_deviation": 0.17, "sites": 5}, "below_conduction_edge_in_hse06_ev": {"mean": 2.15, "standard_deviation": 0.13, "sites": 5}, "above_valence_edge_by_site_in_hse06_ev": [2.78, 2.63, 2.33, 2.7, 2.64]}, {"from_charge": "+2", "to_charge": "+3", "above_valence_edge_in_hse06_ev": {"mean": 0.24, "standard_deviation": 0.2, "sites": 5}, "below_conduction_edge_in_hse06_ev": {"mean": 4.53, "standard_deviation": 0.22, "sites": 5}, "above_valence_edge_by_site_in_hse06_ev": [0.39, -0.02, 0.06, 0.39, 0.36], "notes_on_hse06": ["At 1 of the 5 sites it lies within the valence band."]}, {"from_charge": "+2", "to_charge": "+1", "above_valence_edge_in_hse06_ev": {"mean": 4.32, "standard_deviation": 0.14, "sites": 2}, "below_conduction_edge_in_hse06_ev": {"mean": 0.43, "standard_deviation": 0.03, "sites": 2}, "above_valence_edge_by_site_in_hse06_ev": [null, 4.42, 4.21, null, null], "notes_on_hse06": ["At 3 of the 5 sites there is no value, as a carrier lay away from the defect, the orbital nearest the gap wasn't the defect's, the changed state wasn't found on it, or a calculation failed. Any mean leaves such sites out."]}, {"from_charge": "+1", "to_charge": "+2", "above_valence_edge_in_hse06_ev": {"mean": 1.32, "standard_deviation": 0.48, "sites": 5}, "below_conduction_edge_in_hse06_ev": {"mean": 3.45, "standard_deviation": 0.55, "sites": 5}, "above_valence_edge_by_site_in_hse06_ev": [1.21, 1.4, 1.03, 0.87, 2.11]}, {"from_charge": "0", "to_charge": "+1", "above_valence_edge_in_hse06_ev": {"mean": 2.9, "standard_deviation": 0.23, "sites": 5}, "below_conduction_edge_in_hse06_ev": {"mean": 1.87, "standard_deviation": 0.31, "sites": 5}, "above_valence_edge_by_site_in_hse06_ev": [2.74, 2.63, 3.17, 3.07, 2.89]}], "u_by_charge_in_hse06_ev": {"+3": {"mean": 1.09, "standard_deviation": 0.16, "sites": 4}, "+2": {"mean": 1.77, "standard_deviation": 0.22, "sites": 5}, "+1": {"mean": 0.77, "standard_deviation": 0.38, "sites": 5}}, "states_in_hse06": [{"charge": "+4", "sites_by_where_its_carriers_lie": {"on or beside the defect": 4, "some trapped elsewhere in the film": 1}, "sites_where_it_is_the_lowest_of_the_charges_tried_somewhere_in_the_gap": 5, "sites_by_unpaired_electrons": {"3": 3, "5": 2}, "sites_by_element_with_most_spin": {"Co": 5}, "sites_with_a_new_bond_between_anions": {"O–O": 1}, "the_guests_spin_and_bonds_are_of": "the 4 of these sites with no carrier elsewhere", "spin_on_the_added_Co_where_the_state_has_unpaired_electrons": {"mean": 2.79, "standard_deviation": 0.51, "sites": 4}, "bonds_of_the_added_Co": {"O": {"mean_number": 4.2, "mean_length_angstrom": 1.8}}, "formation_energy_in_r2scan_ev": {"mean": -4.25, "standard_deviation": 0.86, "sites": 5}}, {"charge": "+3", "sites_by_where_its_carriers_lie": {"on or beside the defect": 5}, "sites_where_it_is_the_lowest_of_the_charges_tried_somewhere_in_the_gap": 5, "sites_by_unpaired_electrons": {"4": 5}, "sites_by_element_with_most_spin": {"Co": 5}, "spin_on_the_added_Co_where_the_state_has_unpaired_electrons": {"mean": 3.04, "standard_deviation": 0.05, "sites": 5}, "bonds_of_the_added_Co": {"O": {"mean_number": 4.0, "mean_length_angstrom": 1.87}}, "formation_energy_in_r2scan_ev": {"mean": -4.04, "standard_deviation": 0.82, "sites": 5}}, {"charge": "+2", "sites_by_where_its_carriers_lie": {"on or beside the defect": 5}, "sites_where_it_is_the_lowest_of_the_charges_tried_somewhere_in_the_gap": 5, "sites_by_unpaired_electrons": {"3": 5}, "sites_by_element_with_most_spin": {"Co": 5}, "spin_on_the_added_Co_where_the_state_has_unpaired_electrons": {"mean": 2.65, "standard_deviation": 0.04, "sites": 5}, "bonds_of_the_added_Co": {"O": {"mean_number": 4.0, "mean_length_angstrom": 1.99}}, "formation_energy_in_r2scan_ev": {"mean": -3.01, "standard_deviation": 0.74, "sites": 5}}, {"charge": "+1", "sites_by_where_its_carriers_lie": {"on or beside the defect": 5}, "sites_where_it_is_the_lowest_of_the_charges_tried_somewhere_in_the_gap": 5, "sites_by_unpaired_electrons": {"2": 5}, "sites_by_element_with_most_spin": {"Co": 5}, "spin_on_the_added_Co_where_the_state_has_unpaired_electrons": {"mean": 1.93, "standard_deviation": 0.02, "sites": 5}, "bonds_of_the_added_Co": {"O": {"mean_number": 2.4, "mean_length_angstrom": 1.89}, "La": {"mean_number": 0.6, "mean_length_angstrom": 3.2}}, "formation_energy_in_r2scan_ev": {"mean": -0.73, "standard_deviation": 0.65, "sites": 5}}, {"charge": "0", "sites_by_where_its_carriers_lie": {"on or beside the defect": 5}, "sites_where_it_is_the_lowest_of_the_charges_tried_somewhere_in_the_gap": 5, "sites_by_unpaired_electrons": {"1": 5}, "sites_by_element_with_most_spin": {"Co": 5}, "spin_on_the_added_Co_where_the_state_has_unpaired_electrons": {"mean": 1.27, "standard_deviation": 0.21, "sites": 5}, "bonds_of_the_added_Co": {"O": {"mean_number": 2.2, "mean_length_angstrom": 1.91}, "La": {"mean_number": 1.2, "mean_length_angstrom": 2.89}}, "formation_energy_in_r2scan_ev": {"mean": 2.24, "standard_deviation": 0.53, "sites": 5}}], "film": {"cells": 6, "atoms_in_a_cell": {"La": 42, "O": 63}, "atoms_of_all_its_cells_by_number_of_bonds_in_r2scan": {"La": {"5": 21, "6": 139, "7": 86, "8": 6}, "O": {"3": 15, "4": 277, "5": 82, "6": 4}}, "density_in_r2scan_rvv10_g_per_cm3": 6.2, "static_dielectric_constant_in_r2scan": 27.33, "electronic_dielectric_constant_in_r2scan": 4.31, "gap_in_hse06_ev": 4.76, "gap_in_r2scan_ev": 3.74, "cells_found_to_trap_one_hole_stably_with_nothing_added_in_hse06": "6 of 6", "level_of_that_hole_above_valence_edge_in_hse06_ev": {"mean": 0.87, "standard_deviation": 0.08, "sites": 6}, "cells_found_to_trap_one_electron_stably_with_nothing_added_in_hse06": "6 of 6", "level_of_that_electron_above_valence_edge_in_hse06_ev": {"mean": 4.09, "standard_deviation": 0.18, "sites": 6}}, "run_times": ["a batch of r²SCAN relaxations in our DFT code, 267 runs (105 to 106 atoms): 15 to 1,609 s each on 16 vCPUs (AMD EPYC, Intel Xeon).", "a batch of HSE06 relaxations in our DFT code, 56 runs (105 to 106 atoms): 45 to 2,269 s each on 16 vCPUs (AMD EPYC, Intel Xeon).", "a batch of HSE06 single points in our DFT code, 6 runs (106 atoms): 754 to 1,246 s each on 16 vCPUs (AMD EPYC).", "a further HSE06 relaxation in our DFT code, 3 runs (106 atoms): 325 to 825 s each on 16 vCPUs (Intel Xeon).", "a further r²SCAN relaxation in our DFT code (106 atoms): 133 s on 16 vCPUs (Intel Xeon)."]}